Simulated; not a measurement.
{"formula": "PrB3O6", "space_group": "C2/c", "property": "Bader charges", "method": {"name": "r²SCAN, with Bader's analysis of the density", "program": "our DFT code", "known_error": "In our tests on ten compounds of lanthanides with 4f in the core, our DFT code's charge on the lanthanide was 0.03 to 0.08 e higher than VASP's, and no other element's differed by more."}, "notes": ["Sites are numbered by element in the order of the structure's list, and are given only where an element's atoms differ by 0.05 e or more.", "A Bader charge is not an oxidation state: in a salt it's usually smaller, and in an alloy it also counts how the atoms share the space.", "Our own script averages the atoms' charges, and gives any maximum of the density on a bond between two like atoms of a non-metal or metalloid to those atoms.", "The remaining notes are on the crystal's structure and ground state.", "Pr is calculated as trivalent, with its 4f electrons held in the core, so their moment and levels are left out. Its PAW file is pslibrary's, regenerated with an added f projector that was set by agreement with VASP.", "Pr's filled 4f level can really lie above the anions' bands, and narrow the gap greatly.", "The gap in r²SCAN is usually too narrow, unless a real 4f level lies inside it."], "values": {"mean_charges_e": {"Pr": 2.36, "B": 2.44, "O": -1.61}, "charges_of_unlike_sites_e": {"O1": -1.64, "O2": -1.63, "O3": -1.56}, "mean_basin_volumes_Å3": {"Pr": 16.1, "B": 1.4, "O": 13.8}}, "structure": {"cell": {"a": 9.852, "b": 8.141, "c": 6.421, "beta": 126.71}, "sites": [["Pr", "4e", 0, 0.1981, 0.25], ["B", "4e", 0, 0.7787, 0.25], ["B", "8f", 0.2257, 0.4319, 0.0826], ["O", "8f", 0.1025, 0.3122, 0.9915], ["O", "8f", 0.1058, 0.1128, 0.7135], ["O", "8f", 0.2009, 0.414, 0.4998]], "relaxed_in": "r²SCAN", "starting_structure": "a measured one from the Crystallography Open Database"}, "ground_state": {"method": "r²SCAN", "program": "our DFT code", "energy_above_hull_meV_per_atom": 0, "magnetic_order_without_4f_moments": "none"}, "run_times": {"this_property": ["Our DFT code, r²SCAN single point with Bader charges (20 atoms, 6×6×6 k-mesh): 22 s on 16 vCPUs (AMD EPYC)."]}}